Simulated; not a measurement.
{"material": "amorphous Sn₆₄Si₂₄Ga₁₂ oxide", "family": "amorphous oxide semiconductors", "design": {"base": "Sn", "second": "Ga", "second_percent": 12, "third": "Si", "third_percent": 24, "fourth": null, "fourth_percent": 0}, "nominal_atomic_percent": {"Ga": 4.08, "O": 65.99, "Si": 8.16, "Sn": 21.77}, "method": "One cell of this glass, which learned potentials quenched from the melt and DFT then relaxed. One cell's values scatter about the glass's. Springs kept the hot anions from pairing. So fast a quench leaves more disorder than a real glass has, and the composition may really crystallise or unmix. VASP then calculated the cells in r²SCAN+rVV10 at one k-point, without spin. A cell counts as relaxed if no force is over 0.15 eV/Å. A learned potential proposes how the ions follow a strain or a field, and directions in which it slides are pinned. That can leave one cell's modulus a fifth too high. The moduli are Voigt's averages, an upper bound. Neighbours are counted within 1.32 times the cation's usual distance to its three nearest anions, and their means are over the cations. The mean bond length averages each kind of bond's median. The formation energy is from the elements' crystals and molecules, whose runs had their own cutoff and k-meshes, with no correction. The electrons' responses are plain r²SCAN's. ε∞ is from our DFT code, by perturbation theory on a 3×3×3 mesh, with the cells as VASP had relaxed them. The ions' part of κ is VASP's, with Born charges from a finite field at one k-point. The spectrum is VASP's, of independent electrons on a 3×3×3 mesh, with the empty bands raised by HSE06's shift. Tauc's line is fitted where α is 30,000 to 200,000 per cm, and no gap is given where it ends well below the cells' lowest transitions. The index is at 633 nm, from our DFT code's ε∞, with that spectrum's dispersion.", "check_against_measurements": {"summary": "Against measurements on dense films and bulk glasses of oxides and oxynitrides, this method's mean error, and its root-mean-square error in a change, were: density 1% low and 5% (45 cases); Young's modulus 18% low and 21% (29 cases); index 1% high and 3% (34 cases); dielectric constant κ 3% low and 37% (76 cases); Tauc gap 13% low and 23% (31 cases, and 1 with no value). Over amorphous materials of all sorts, they were 1% high and 2% for 50 bond lengths, and 1% high and 13% for 53 coordination numbers. No formation energy or thermal conductivity was compared. Those cases had ε∞ from VASP's finite field at one k-point, so the index and κ with our DFT code's ε∞ haven't been compared with measurements.", "properties": {"density": {"bar": "met", "least_change_taken_as_resolved": "12%"}, "Young's modulus": {"bar": "missed, with an error in a change of 21% (23% among films), against a bar of 11% and 64% for predicting no change", "least_change_taken_as_resolved": "26%"}, "refractive index": {"bar": "missed, with an error in a change of 4.1% among films, against a bar of 3.5% and 19% for predicting no change", "least_change_taken_as_resolved": "7%"}, "dielectric constant κ": {"bar": "missed, with an error in a change of 37% (45% among films), against a bar of 15% and 90% for predicting no change", "least_change_taken_as_resolved": "57%"}, "mean bond length": {"bar": "missed, with an error in a change of 2.7% among films, against a bar of 2% and 22% for predicting no change", "least_change_taken_as_resolved": "4%"}, "mean coordination number": {"bar": "missed, with an error in a change of 13% (15% among films), against a bar of 10% and 69% for predicting no change", "least_change_taken_as_resolved": "17%"}}}, "atoms_in_the_cell": {"Ga": 4, "O": 64, "Si": 8, "Sn": 21}, "density_g_per_cm3": 5.265, "youngs_modulus_gpa": 92.996, "mean_coordination": 5.121, "mean_bond_length_angstrom": 1.965, "formation_energy_ev_per_atom": -2.019, "static_dielectric_constant": 10.414, "refractive_index": 1.921, "bulk_modulus_gpa": 58.454, "shear_modulus_gpa": 37.655, "electronic_dielectric_constant": 3.561, "hse06_gap_between_levels_at_gamma_ev": 2.787, "failures": [], "structure_from_the_learned_potential": {"cubic_cell_side_angstrom": 10.884, "positions_angstrom": {"Ga": [[1.385, 9.041, 7.363], [5.697, 8.894, 6.001], [0.375, 10.715, 5.405], [0.596, 7.323, 4.705]], "O": [[9.408, 5.282, 9.759], [2.53, 5.751, 1.473], [5.036, 10.217, 7.195], [9.902, 7.409, 0.422], [1.037, 6.041, 10.149], [0.331, 10.067, 1.755], [6.349, 0.391, 9.263], [7.764, 3.294, 9.252], [9.873, 0.434, 10.086], [5.355, 0.947, 1.287], [7.352, 9.584, 5.473], [1.182, 7.318, 6.571], [8.987, 4.821, 7.26], [10.727, 10.036, 7.268], [9.373, 10.663, 4.65], [0.176, 7.41, 2.809], [2.392, 3.775, 10.421], [8.126, 1.142, 7.267], [1.779, 3.555, 3.763], [2.912, 2.062, 6.511], [5.615, 1.383, 5.525], [9.843, 8.265, 5.512], [7.497, 6.351, 1.269], [1.612, 4.185, 7.001], [1.392, 1.328, 9.083], [5.819, 8.564, 9.014], [5.275, 7.162, 6.31], [3.52, 3.212, 2.038], [2.655, 0.935, 0.849], [6.308, 5.798, 8.304], [4.985, 6.085, 0.184], [8.597, 2.558, 1.578], [3.979, 10.365, 9.711], [5.658, 3.413, 7.222], [10.795, 1.507, 6.4], [10.362, 5.83, 5.384], [4.307, 2.349, 9.217], [6.913, 0.521, 3.339], [6.941, 5.237, 5.544], [3.446, 7.869, 10.455], [5.929, 3.358, 0.584], [8.39, 8.352, 3.315], [2.884, 8.549, 8.213], [4.019, 4.532, 5.146], [4.68, 9.628, 4.667], [2.153, 10.294, 6.201], [7.816, 7.338, 6.801], [1.249, 1.114, 4.32], [2.251, 6.295, 4.52], [3.758, 0.827, 3.624], [0.258, 4.595, 1.222], [7.725, 2.811, 4.994], [4.75, 6.082, 2.802], [10.262, 3.164, 4.43], [0.936, 9.218, 4.219], [0.45, 1.91, 1.679], [5.317, 8.831, 1.76], [10.307, 3.013, 8.635], [6.066, 3.678, 3.18], [10.338, 7.516, 8.717], [1.405, 9.63, 10.116], [9.046, 5.053, 3.115], [3.495, 5.71, 8.22], [2.529, 8.606, 2.22]], "Si": [[0.997, 8.904, 2.601], [9.097, 4.042, 8.761], [6.603, 6.289, 6.808], [1.57, 4.974, 0.355], [10.369, 6.564, 10.04], [2.856, 9.187, 9.695], [5.333, 10.095, 8.845], [8.747, 9.107, 4.678]], "Sn": [[0.713, 0.391, 0.162], [1.139, 2.778, 5.525], [4.103, 2.323, 0.301], [3.17, 4.899, 3.283], [2.197, 1.735, 2.688], [4.853, 6.809, 9.203], [5.752, 3.481, 5.265], [5.129, 10.421, 2.826], [6.093, 5.108, 1.571], [9.722, 6.86, 7.013], [2.767, 5.841, 6.432], [10.292, 1.005, 8.257], [10.156, 3.378, 2.396], [3.797, 0.371, 5.699], [7.661, 0.807, 5.324], [8.884, 4.474, 5.126], [6.563, 2.092, 8.307], [6.804, 2.116, 2.057], [2.486, 2.87, 8.454], [9.153, 6.892, 2.161], [3.927, 7.441, 1.458]]}}, "structure_relaxed_by_dft": {"cubic_cell_side_angstrom": 10.824, "positions_angstrom": {"Ga": [[1.314, 8.98, 7.409], [5.659, 8.819, 6.013], [0.364, 10.654, 5.398], [0.618, 7.277, 4.667]], "O": [[9.356, 5.34, 9.67], [2.509, 5.732, 1.478], [5.035, 10.168, 7.193], [9.835, 7.478, 0.393], [1.041, 6.098, 10.074], [0.383, 10.053, 1.743], [6.339, 0.393, 9.281], [7.718, 3.313, 9.241], [9.789, 0.425, 10.038], [5.32, 0.872, 1.273], [7.305, 9.523, 5.46], [1.171, 7.261, 6.552], [8.929, 4.797, 7.2], [10.606, 9.996, 7.233], [9.318, 10.608, 4.617], [0.195, 7.385, 2.767], [2.347, 3.789, 10.352], [8.074, 1.146, 7.272], [1.741, 3.559, 3.717], [2.883, 2.073, 6.481], [5.574, 1.354, 5.519], [9.793, 8.216, 5.462], [7.481, 6.287, 1.192], [1.575, 4.209, 6.945], [1.374, 1.332, 9.024], [5.814, 8.486, 8.986], [5.187, 7.078, 6.318], [3.506, 3.175, 2.019], [2.649, 0.884, 0.841], [6.321, 5.743, 8.28], [4.965, 5.985, 0.19], [8.549, 2.541, 1.535], [3.964, 10.288, 9.675], [5.648, 3.412, 7.187], [10.699, 1.536, 6.362], [10.314, 5.781, 5.322], [4.278, 2.336, 9.158], [6.869, 0.478, 3.34], [6.883, 5.205, 5.478], [3.447, 7.799, 10.414], [5.909, 3.282, 0.554], [8.322, 8.298, 3.279], [2.892, 8.448, 8.146], [3.987, 4.476, 5.124], [4.623, 9.533, 4.672], [2.114, 10.249, 6.246], [7.753, 7.297, 6.734], [1.231, 1.11, 4.297], [2.292, 6.295, 4.484], [3.726, 0.812, 3.622], [0.199, 4.653, 1.171], [7.686, 2.776, 4.982], [4.77, 6.015, 2.8], [10.184, 3.137, 4.365], [0.966, 9.174, 4.208], [0.465, 1.952, 1.608], [5.351, 8.735, 1.778], [10.259, 3.032, 8.621], [6.052, 3.603, 3.149], [10.277, 7.562, 8.622], [1.38, 9.548, 9.986], [8.966, 5.044, 3.074], [3.495, 5.59, 8.199], [2.573, 8.591, 2.214]], "Si": [[1.029, 8.875, 2.587], [9.042, 4.063, 8.721], [6.556, 6.221, 6.766], [1.545, 5.002, 0.332], [10.313, 6.625, 9.959], [2.856, 9.097, 9.628], [5.341, 10.027, 8.837], [8.687, 9.056, 4.639]], "Sn": [[0.719, 0.397, 0.113], [1.114, 2.789, 5.486], [4.088, 2.259, 0.301], [3.168, 4.863, 3.265], [2.171, 1.711, 2.664], [4.846, 6.725, 9.166], [5.709, 3.429, 5.23], [5.079, 10.321, 2.834], [6.101, 5.027, 1.555], [9.666, 6.818, 6.948], [2.783, 5.848, 6.409], [10.169, 1.025, 8.209], [10.099, 3.389, 2.344], [3.753, 0.357, 5.701], [7.617, 0.795, 5.327], [8.823, 4.447, 5.069], [6.5, 2.105, 8.325], [6.779, 2.033, 2.026], [2.45, 2.907, 8.41], [9.106, 6.875, 2.11], [3.944, 7.374, 1.47]]}}, "run_times": ["r²SCAN response to a field in our DFT code, 4 runs (97 to 100 atoms): 27 to 33 s each on one H100."]}